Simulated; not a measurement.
{"formula": "GdBiO2Br2", "space_group": "P4mm", "property": "altermagnetism and spin splitting", "method": {"name": "r²SCAN+rVV10", "program": "dft", "known_error": "Its classing of a given order agreed with a second analysis for all 137 antiferromagnets in our tests, so it is as sure as the calculated order and structure."}, "notes": ["In the calculated order, spins are opposed in all of the Gd–Gd pairs at 3.91 Å and in none at 5.52 Å. The real crystal's pattern can be another.", "The values leave out spin–orbit coupling.", "The remaining notes are on the crystal's structure and ground state.", "Without spin–orbit coupling, a wide gap in r²SCAN+rVV10 of an oxide of Bi is typically within about 10% of the measured edge of absorption.", "With spin–orbit coupling a gap in r²SCAN+rVV10 is usually too narrow, so it needn't be nearer the real one than the gap without.", "r²SCAN+rVV10 can choose the wrong magnetic order, or give one to a crystal that really has none."], "caution": "The crystal's structure or ground state is in some doubt; see the notes after the results.", "structure": {"cell": {"a": 3.905, "c": 8.024}, "sites": [["Gd", "1a", 0, 0, 0], ["Bi", "1b", 0.5, 0.5, 0.3], ["O", "2c", 0.5, 0, 0.1478], ["Br", "1a", 0, 0, 0.5027], ["Br", "1b", 0.5, 0.5, 0.8128]], "relaxed_in": "r²SCAN+rVV10", "starting_structure": "a calculated one, made by putting other elements into a structure from the Materials Project or the Crystallography Open Database and relaxing it with the learned potential PET-OMat"}, "values": {"is_altermagnet": false, "largest_spin_moment_within_a_sphere_μB": 6.86}, "ground_state": {"method": "r²SCAN+rVV10", "program": "dft", "energy_above_hull_meV_per_atom": 3, "magnetic_order": "antiferromagnetic"}, "notes_on_the_results": {"notes": ["It isn't an altermagnet, since a translation takes one spin's atoms to the other's, which makes the two spins' bands the same at every k-point. None of the orders that were searched is one.", "The remaining notes are on the crystal's structure and ground state.", "The crystal's relaxation moved far from the starting structure."]}}